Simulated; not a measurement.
{"formula": "CsAc2AgS4", "space_group": "Cmcm", "property": "orbital make-up of the electronic states", "method": {"name": "r²SCAN+rVV10, with Löwdin's projections of the states", "program": "our DFT code", "known_error": "In our tests on 61 crystals, our DFT code and VASP agreed within 0.05 eV on a centre and 1 point on a share nine times in ten, but another choice of orbitals often changes a share by 10 to 60% of itself, and typically moves a centre by 0.1 eV, or by 0.3 for an early metal's d and 0.7 for a metal's p."}, "notes": ["Our DFT code projects the states on free atoms' orbitals, made orthogonal by Löwdin's method, and our own script averages over energy, so counts and shares are approximate.", "A shell's centre is the mean energy of the middle 80% of its filled states, over all its element's atoms, and its marks are the means around their 10% and 90% points. Its count includes its share of the bonds, so a formally empty shell has one too.", "Energies are from the valence-band top, and states are counted down to −12 eV, or −17 for Cs 5p, Ac 6d and S 3p. A shell may have gaps between its marks, so its centre is a mean and needn't be a level. Weight in a distant band can pull a mark far out, and the centre too.", "The shares of the highest filled and the lowest empty state are means over any states that are degenerate with them. Those within 0.3 eV can differ, since a flatter band nearby can outweigh that state.", "The rest of the states lies in shells that aren't named, such as most elements' outer s, or in no orbital, as between the atoms. Most metals' empty p shells aren't projected on, so their neighbours' counts and shares take in part of that weight.", "The empty d shell of Cs isn't projected on, so the other atoms' shares take in part of that weight.", "The d shell of Ac is wide enough to take in part of the neighbours' states, so its weight in the filled states can be too high.", "The f shell of Ac is empty in the free atom, so its count is mixed in from other states, and its weight in the filled states depends much on the projection.", "r²SCAN puts the empty f levels of Ac too low, so their share of the lowest empty states can be too high.", "These states are calculated without spin–orbit coupling, which would split Cs 5p.", "The remaining notes are on the crystal's structure and ground state.", "r²SCAN+rVV10 puts Cu's and Ag's filled d levels too high, so such a compound's gap is typically 0.6 to 1.1 eV too narrow, and can close."], "structure": {"cell": {"a": 4.377, "b": 14.776, "c": 14.928}, "sites": [["Cs", "4c", 0, 0.11, 0.25], ["Ag", "4c", 0, 0.8361, 0.25], ["Ac", "8f", 0, 0.3673, 0.062], ["S", "4a", 0, 0, 0], ["S", "4c", 0, 0.4287, 0.25], ["S", "8f", 0, 0.2602, 0.6067]], "relaxed_in": "r²SCAN+rVV10", "starting_structure": "a calculated one from the Alexandria database"}, "values": {"filled_shells": {"Cs 5p": {"electrons_per_atom": 6.0, "centre_eV": -7.58, "lower_mark_eV": -7.7, "upper_mark_eV": -7.3}, "Ag 4d": {"electrons_per_atom": 9.8, "centre_eV": -3.2, "lower_mark_eV": -3.9, "upper_mark_eV": -1.0}, "Ac 6d": {"electrons_per_atom": 1.8, "centre_eV": null, "lower_mark_eV": null, "upper_mark_eV": -1.2}, "Ac 5f": {"electrons_per_atom": 0.5, "centre_eV": -2.46, "lower_mark_eV": -10.6, "upper_mark_eV": -0.5}, "S 3p": {"electrons_per_atom": 4.8, "centre_eV": -1.77, "lower_mark_eV": -3.6, "upper_mark_eV": -0.6}}, "shares_within_0.3_eV_of_the_valence_band_top_percent": {"S 3p": 68, "Ag 4d": 22, "Ac 5f": 4, "Ac 6d": 3, "the rest": 3}, "shares_within_0.3_eV_of_the_conduction_band_bottom_percent": {"Ac 6d": 78, "S 3p": 7, "Ac 5f": 4, "Ag 4d": 1, "the rest": 10}, "shares_of_the_highest_filled_state_percent": {"S 3p": 70, "Ag 4d": 20, "Ac 5f": 4, "Ac 6d": 1, "the rest": 4}, "shares_of_the_lowest_empty_state_percent": {"Ac 6d": 78, "S 3p": 7, "Ac 5f": 2, "Ag 4d": 1, "the rest": 12}}, "ground_state": {"method": "r²SCAN+rVV10", "program": "our DFT code", "energy_above_hull_meV_per_atom": 4, "magnetic_order": "none"}, "notes_on_the_results": {"notes": ["Part of Ac 6d lies far down, among the s bands, which pull its lower mark down to −11.7 eV, and can pull its centre too, which comes out at −3.56 eV, so neither is given as a value.", "The highest energy at which Cs 5p holds most of the states is −7.32 eV, and the next band begins 3.30 eV above that."]}, "run_times": {"this_property": ["Our DFT code, r²SCAN+rVV10 single point with density of states (16 atoms, 108 k-points, 676-point k-mesh for the density of states): 40 s on 16 vCPUs (AMD EPYC)."]}}